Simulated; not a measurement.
{"formula": "MnCu4Zn15", "space_group": "P4/mmm", "property": "orbital make-up of the electronic states", "method": {"name": "r²SCAN, with Löwdin's projections of the states", "program": "our DFT code", "known_error": "In our tests on 61 crystals, our DFT code and VASP agreed within 0.05 eV on a centre and 1 point on a share nine times in ten, but another choice of orbitals often changes a share by 10 to 60% of itself, and typically moves a centre by 0.1 eV, or by 0.3 for an early metal's d and 0.7 for a metal's p."}, "notes": ["Our DFT code projects the states on free atoms' orbitals, made orthogonal by Löwdin's method, and our own script averages over energy, so counts and shares are approximate.", "A shell's centre is the mean energy of the middle 80% of its filled states, over all its element's atoms, and its marks are the means around their 10% and 90% points. Its count includes its share of the bonds, so a formally empty shell has one too.", "In our tests against measurement (in arXiv:1505.05245 and arXiv:2007.11150), r²SCAN put the d states of Zn and Cd 1.6 to 3.2 eV too high.", "Energies are from the Fermi level, and states are counted down to −12 eV, or −17 for Zn 3d. A shell may have gaps between its marks, so its centre is a mean and needn't be a level. Weight in a distant band can pull a mark far out, and the centre too.", "Densities of states are of both spins, and are converged to about 5%, except beside narrow peaks and in dips. Those at the Fermi level are averaged over about 0.1 eV, so beside a steep edge they take in its tail.", "The remaining notes are on the crystal's structure and ground state.", "r²SCAN can give a metal moments that are too large, or that the real one lacks, and can choose the wrong order."], "caution": "Some of these results are doubtful; see the notes after them.", "values": {"filled_shells": {"Mn 3d": {"electrons_per_atom": 5.9, "centre_eV": -2.71, "lower_mark_eV": -4.4, "upper_mark_eV": -0.7}, "Cu 3d": {"electrons_per_atom": 9.8, "centre_eV": -3.65, "lower_mark_eV": -4.5, "upper_mark_eV": -2.8}, "Zn 3d": {"electrons_per_atom": 10.0, "centre_eV": -7.97, "lower_mark_eV": -8.6, "upper_mark_eV": -7.3}}, "states_at_the_fermi_level_per_eV_per_atom": 0.23, "mean_states_per_eV_per_atom_in_ranges_from_the_fermi_level": {"−1.5 to 0 eV": 0.28, "−0.3 to 0 eV": 0.27, "0 to 0.3 eV": 0.23, "0 to 1.5 eV": 0.28}, "shares_at_the_fermi_level_percent": {"Mn 3d": 15, "Cu 3d": 4, "Zn 3d": 2, "the rest": 79}, "states_at_the_fermi_level_per_eV_per_atom_of_its_element": {"Mn 3d": 0.7, "Cu 3d": 0.051, "Zn 3d": 0.006}}, "structure": {"cell": {"a": 3.776, "c": 18.597}, "sites": [["Mn", "1a", 0, 0, 0], ["Cu", "2g", 0, 0, 0.2013], ["Cu", "2g", 0, 0, 0.402], ["Zn", "1c", 0.5, 0.5, 0], ["Zn", "2e", 0, 0.5, 0.5], ["Zn", "2h", 0.5, 0.5, 0.2033], ["Zn", "2h", 0.5, 0.5, 0.4002], ["Zn", "4i", 0, 0.5, 0.1034], ["Zn", "4i", 0, 0.5, 0.3016]], "relaxed_in": "r²SCAN", "starting_structure": "a calculated one from the Alexandria database"}, "ground_state": {"method": "r²SCAN", "program": "our DFT code", "energy_above_hull_meV_per_atom": 33, "magnetic_order": "ferromagnetic"}, "notes_on_the_results": {"notes": ["Within 1.5 eV of the Fermi level the density of states, per eV and atom and averaged over about 0.1 eV, is highest (0.35) at +0.80 eV. Within 1.5 eV of the Fermi level it is lowest (0.22) at +0.20 eV.", "The rest of the states lies in shells that aren't named, such as most elements' outer s, or in no orbital, as between the atoms. At the Fermi level it is so large that the named shells are a poor description. Most metals' empty p shells aren't projected on, so their neighbours' counts and shares take in part of that weight."]}, "run_times": {"this_property": ["Our DFT code, r²SCAN single point with density of states, 2 runs (20 atoms, 1,156-point k-mesh for the density of states, spin-polarised): 2.9 min (588 k-points) and 3.0 min (300 k-points) on 16 vCPUs (Intel Xeon)."]}}